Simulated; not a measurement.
{"formula": "Si3N4", "space_group": "P6_3/m", "property": "point defect", "of": {"defect": "Er on Si's site"}, "method": {"name": "HSE06 supercell at one k-point, with the atoms relaxed from where r²SCAN left them after a search in PBEsol, and corrected for its size, with the 4f electrons of Er held in the core, as many as Er³⁺ has", "program": "VASP 6.6.1, with our DFT code for the band gap and the permittivities, and pydefect 0.10.1 for the correction", "known_error": "This sort of defect wasn't checked systematically, but donors' levels deeper than 0.1 eV were 0.3 eV from measured ones on average, and anion vacancies' 0.5 eV; any level at which the 4f shell of Er gains or loses an electron is missing, and so is any charge that needs one; those tests had no relaxation in the hybrid. This method failed a later check on impurities of many sorts, though it would have passed without the cases in Ge. It missed 11 of 52 measured levels, and we allowed at most a fifth. With each missed one put at a band edge, it was off by 17% of the gap on average, and a guess of mid-gap by 24%. That leaves out 54 more, which it hadn't settled or hadn't been run for. Of the 33 in hosts other than Ge it missed 2, and was off by 9%, against that guess's 24%."}, "notes": ["The remaining notes are on the crystal's structure and ground state.", "The gap in r²SCAN is typically 20 to 30% too narrow, by our tests."], "caution": "Some of these results are doubtful; see the notes after them.", "values": {"stable_charges": null, "transition_levels": null}, "structure": {"cell": {"a": 7.606, "c": 2.906}, "sites": [["Si", "6h", 0.1755, 0.4061, 0.25], ["N", "2c", "1/3", "2/3", 0.25], ["N", "6h", 0.3303, 0.2991, 0.25]], "relaxed_in": "r²SCAN", "starting_structure": "a measured one from the Crystallography Open Database"}, "ground_state": {"method": "r²SCAN", "program": "our DFT code", "energy_above_hull_meV_per_atom": 0, "magnetic_order": "none"}, "notes_on_the_results": {"notes": ["Charges from +3 to −1 were calculated, in a supercell of 84 atoms whose images lie 9.6 Å apart. There, at one mean-value k-point, away from Γ, VASP relaxed 32 defect structures with PBEsol, and then, with r²SCAN, the best at each charge that the defect held. A relaxation stops, often at its first step in the second functional, once it is predicted to gain under 4 meV more in the first or 8 meV in the second, and that gain is counted. One that runs out of steps may have up to 50 meV left. The size correction (after Kumagai and Oba) uses a static permittivity of 7.7.", "VASP then relaxed the perfect cell and five of the defect's structures in HSE06, on the same lattice. The perfect cell's atoms hardly moved. The valence-band top is the perfect cell's highest level, moved by r²SCAN's step from its k-point to the true top, and the gap of 5.8 eV is HSE06's by our DFT code.", "With r²SCAN, VASP also ran the states that are stable or nearly so in a larger supercell, of 168 atoms whose images lie 13.2 Å apart, but at a charge of +2, a carrier that was held in the first cell didn't stay localised there. So they all keep the first cell's energies, of which that state's is less sure than usual.", "Its levels in HSE06 aren't settled, since not every run finished soundly.", "Counting from the valence-band top, the study from r²SCAN's energies, in the same gap, has (+2/+1) at 0.07 eV; (+1/0) at 0.61 eV; (0/−1) at 0.80 eV. Not all of that study's levels are settled.", "These further numbers aren't settled. By HSE06's own states, at +3, +2, +1 and 0, (+1/0) lies 0.43 eV above the valence-band top.", "This defect has settled charges or levels only in r²SCAN, so no other functional confirms them.", "Across a series of dopants on Si's site in this crystal, r²SCAN, HSE06 and DD-RSH-CAM mostly agree on the trend of the levels that all three give as values. Among 17 dopants, 121 pairs of those levels have the same charges and lie at least 5% of the gap apart in some functional, and all three put 120 of these pairs in the same order. That leaves out any level that one of them doesn't settle, on which they may agree less. On whether a dopant can turn positive, negative, both or neither anywhere in the gap, they agree for 11 of the 12 whose stable charges all three give."]}, "run_times": {"this_property": ["Our DFT code, r²SCAN single point (14 atoms, 72 k-points): 5 s on 4 vCPUs (AMD EPYC).", "Our DFT code, HSE06 single point with band energies (14 atoms, 63 k-points, bands at 6 k-points): 34 s on 16 vCPUs (AMD EPYC).", "Our DFT code, r²SCAN single point with band energies (14 atoms, 160 k-points, bands at 4 k-points): 6 s on 4 vCPUs (AMD EPYC).", "Our DFT code, r²SCAN DFPT Γ-point phonons, permittivity and Born charges with their ground state (14 atoms, 72 k-points, further k-points of its own for the field's response): 18 s on 16 vCPUs (AMD EPYC).", "pydefect, finite-size charge corrections, 38 runs: 2 to 4 s each on 4 vCPUs, summing to 82 s.", "Its runs, timed or not, include those on the perfect crystal, and the semilocal search for the defect's structures."]}}